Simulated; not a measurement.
{"formula": "Mg2GeS4", "space_group": "Pnma", "property": "point defect", "of": {"defect": "N on S's site", "site": ["S", "4c", 0.4075, 0.25, 0.2763]}, "method": {"name": "HSE06 supercell at one k-point, with the atoms held where r²SCAN left them after a search in PBEsol, and corrected for its size", "program": "VASP 6.6.1, with our DFT code for the band gap and the permittivities, and pydefect 0.10.1 for the correction", "known_error": "Only two deep acceptors' levels were checked, which were 0.06 and 0.13 eV deeper than measured; it binds localised holes less deeply than our study in r²SCAN, by up to 2 eV in the widest gaps."}, "notes": ["Only the nearest neighbours are listed, so longer bonds may be left out.", "The remaining notes are on the crystal's structure and ground state.", "The gap in r²SCAN is typically 20 to 30% too narrow, by our tests."], "caution": "Some of these results are doubtful; see the notes after them.", "values": {"host_band_gap_eV": 3.5, "stable_charges": null, "transition_levels": [{"charges": "+2/0", "above_valence_band_eV": null, "below_conduction_band_eV": null}, {"charges": "0/-1", "above_valence_band_eV": 0.63, "below_conduction_band_eV": 2.87}]}, "structure": {"cell": {"a": 12.83, "b": 7.463, "c": 6.024}, "sites": [["Mg", "4a", 0, 0, 0], ["Mg", "4c", 0.2307, 0.25, 0.4957], ["Ge", "4c", 0.4107, 0.25, 0.913], ["S", "4c", 0.0685, 0.25, 0.744], ["S", "4c", 0.4075, 0.25, 0.2763], ["S", "8d", 0.167, 0.5179, 0.2492]], "relaxed_in": "r²SCAN", "starting_structure": "a calculated one from the Materials Project"}, "ground_state": {"method": "r²SCAN", "program": "our DFT code", "energy_above_hull_meV_per_atom": 0, "magnetic_order": "none"}, "notes_on_the_results": {"notes": ["Charges from +3 to −1 were calculated, in a supercell of 56 atoms whose images lie 9.6 Å apart. There, at one mean-value k-point, away from Γ, VASP relaxed 22 defect structures with PBEsol, and then, with r²SCAN, the best at each charge that the defect held. A relaxation stops, often at its first step in the second functional, once it is predicted to gain under 4 meV more in the first or 8 meV in the second, and that gain is counted. One that runs out of steps may have up to 50 meV left. The size correction (after Kumagai and Oba) uses a static permittivity of 8.8 to 10.0 by axis. Of three sites it is on the one that is lowest at a charge of −1, by 0.07 and 0.31 eV in PBEsol. Its other charges were started only there, and on another site its levels may differ.", "VASP then ran HSE06 on four of the defect's structures and on the perfect cell, with the atoms held. Those are the states that were stable in r²SCAN or might become so, and the hybrid hasn't tested any other charge. The valence-band top is the perfect cell's highest level, moved by r²SCAN's step from its k-point to the true top, and the gap of 3.5 eV is HSE06's by our DFT code.", "The study in r²SCAN has these doubts. The closed shell at a charge of +1 came out unstable beside a stable open one, from whose structure it wasn't started. So a lower form or spin of it may have been missed, and its energy and levels aren't settled. The hybrid ran only on its structures, so a level beside a charge of +1 isn't settled here either.", "As the Fermi level rises through the gap, the defect's charge seems to go from +2 to 0, then −1. (+2/0) isn't settled, and came out 0.36 eV above the valence-band top and 3.14 eV below the conduction-band bottom. It takes more than one electron at once (negative U), and there the charge +1 lies 0.58 eV higher. (0/−1) lies 0.63 eV above the valence-band top and 2.87 eV below the conduction-band bottom.", "Counting from the valence-band top, the study from r²SCAN's energies, in the same gap, has (+2/0) unsettled at 0.22 eV; (0/−1) at 0.86 eV. That study's energy at a charge of 0 isn't plain r²SCAN's, whose self-interaction tends to spread a carrier. The trapped hole's energy is taken from its orbital, as calculated in the same structure without that carrier. Not all of that study's levels are settled.", "At a charge of −1, it has 1 Ge at 1.81 Å and 3 Mg at 2.14 to 2.17 Å, where S had 1 Ge at 2.19 Å and 3 Mg at 2.59 to 2.62 Å. At a charge of 0, with one unpaired electron and 79% of the atoms' spin on one N, it has 1 Ge at 1.87 Å and 3 Mg at 2.30 to 2.46 Å, where S had 1 Ge at 2.19 Å and 3 Mg at 2.59 to 2.62 Å. At a charge of +2, with one unpaired electron and 79% of the atoms' spin on one S and one N, it has 1 S at 1.68 Å, 1 Ge at 1.92 Å and 2 Mg at 2.25 to 2.36 Å, where S had 1 Ge at 2.19 Å and 3 Mg at 2.59 to 2.62 Å (of which 1 Mg is now 3.78 Å away), and lies 0.5 Å off the site, and one S atom has moved 2.3 Å towards the defect's site.", "At a charge of +2, HSE06 leaves a force of 0.8 eV/Å, net of any in the perfect cell, on an atom, so that state might gain up to some tenths of an eV by relaxing. With self-interaction taken out, the study in r²SCAN traps a hole 0.86 eV from the valence-band top, at a charge of 0. Methods can differ by half an eV or more on such a carrier, even on one structure.", "HSE06 often makes so wide a gap too narrow, by a few tenths of an eV or, in the widest, by over 2 eV, so levels may lie further from one edge or both than is given, and one just inside the true gap may be missed."]}, "run_times": {"this_property": ["Our DFT code, r²SCAN single point (28 atoms, 18 k-points): 12 s on 4 vCPUs (AMD EPYC).", "Our DFT code, HSE06 single point with band energies (28 atoms, 18 k-points, bands at 1 k-point): 98 s on 32 vCPUs (AMD EPYC).", "Our DFT code, r²SCAN single point with band energies (28 atoms, 32 k-points, bands at 4 k-points): 22 s on 4 vCPUs (AMD EPYC).", "Our DFT code, r²SCAN DFPT Γ-point phonons, permittivity and Born charges with their ground state (28 atoms, 36 k-points, further k-points of its own for the field's response): 2.9 min on 16 vCPUs (AMD EPYC).", "pydefect, finite-size charge corrections, 36 runs: 2 to 4 s each on 4 vCPUs, summing to 1.7 min.", "Its runs, timed or not, include those on the perfect crystal, and the semilocal search for the defect's structures."]}}